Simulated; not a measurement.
{"stack_from_the_bottom_up": "Ir(111) | RuAl(110)", "subject": "The electrical resistance and the adhesion of a clean, sharp join of two conductors, as at the floor of a via in a chip's wiring.", "series": ["Sharp joins with Ir(111) (what changes is the other conductor, and with it the match of the lattices)", "Sharp joins with RuAl(110) (what changes is the other conductor, and with it the match of the lattices)"], "method": {"structure": "Plane-wave PAW r²SCAN in our DFT code, at 0 K, with a smooth cutoff centred on 570 eV and no spin–orbit coupling. The slab has 155 atoms and 98 Å², with vacuum beyond it and a dipole correction. Its crystals share one plane lattice, at which each bulk was relaxed along the normal. Each lead's outer planes keep that bulk's spacing, and the upper ones move as one block. The rest was relaxed with 8 k-points in the plane and 0.2 eV of Gaussian smearing, without spin.", "search": "The learned potentials PET-MAD-XS and PET-MAD proposed forms, in 360 relaxations and short anneals. Those varied each crystal's translation and twin, and the number of each lead's atoms at its face (by whole formula units), which come from or go to its bulk. 2 of 2 independent searches ended within 0.01 J/m² of PET-MAD's lowest. r²SCAN relaxed 3 forms, and the lowest that kept both leads' crystals whole is given. The faces, their terminations and orientation, and the repeat were chosen, and not searched. The interfaces were kept sharp, so mixing and reaction weren't tried.", "resistance": "Landauer transmission at zero bias between two semi-infinite perfect crystals, from plane-wave PAW DFT in our DFT code, in r²SCAN, PBEsol, LAK (the meta-GGA of Lebeda, Aschebrock and Kümmel) and PBEsol+SOC (with spin–orbit coupling), all on one structure. The junction's potential comes from a slab of 310 atoms, with about 15 Å or more of each crystal, k-points that span 38 Å or more, a Gaussian smearing of 0.1 eV and no search for lower electronic states. Each crystal's potential comes from a bulk run of its own. The plane waves fade out smoothly around 570 eV in r²SCAN, 360 eV in PBEsol, 570 eV in LAK and 360 eV in PBEsol+SOC. The conductance per area, G, is averaged over the electrons' energies at 300 K, with the atoms at rest, and is summed over 58 inequivalent k-points in r²SCAN, on a fixed mesh of 14×8. With G₁ and G₂ the perfect crystals' ballistic conductances, the specific resistance is 1/G − (1/G₁ + 1/G₂)/2, a formula that takes the arriving electrons' directions to be randomised. 1 fΩ m² is 10⁻¹⁵ Ω m².", "adhesion": "The work of adhesion parts two materials. A bare lead is left with a perfect, pure face, for which any atoms come from or go to its bulk. Each half keeps the stack's plane lattice, and was shaken and relaxed by r²SCAN, with no search for reconstructions. The energies are single points with 18 k-points and 0.15 eV of smearing, extrapolated to none, each with a search for lower electronic states, which tries other magnetic orders in r²SCAN only. PBEsol and RPBE use r²SCAN's structures, scaled evenly to their own mean volume of the two leads."}, "checks_and_errors": {"resistance": "This method missed its lab check. On sharp joins of 27 pairs of elemental metals, the main method differed from the resistances measured in cold, mostly sputtered multilayers by a factor of 1.8 on average, with 16 too high, and several off by over threefold. A magnet counted by a quarter of the sum of its two spins' resistances. Without the 4 pairs that mix most in those samples the mean factor was 1.6. Where two pairs' measurements differ by over 75%, it ordered them rightly 83% of the time. Through a layer of h-BN it was many orders of magnitude under the one measurement, whose transferred sheet may not have been in clean contact. We found no usable measurement for a conducting liner, a residue or a compound's join. As a second code, SIESTA with TBtrans repeated 88 of our smaller junctions in PBEsol, on the same structures and by the same formula. Of those, 53 had a liner or residue, and 81 were drawn at random. It gave no result on 2 more. It hadn't finished 2 more. Our DFT code's whole resistance differed from SIESTA's by a median 1.9%, and by at most 17%.", "adhesion": "Works of adhesion missed our lab check, on 12 similar pairs, nearly all with Cu. Clean cells at 0 K differed from the measurements, most of which were made hot, by 99% of their size on average (10 too high).", "our_tests_of_these_stacks": "In 12 stacks, longer leads with refined k-points moved the resistance by under 4%, but by 9% through graphene. In eight, denser k-points moved the work by under 1%. Relaxing 4 Å more of each lead moved the work by up to 3%, and the resistance by up to 4% in six joins and by 5, 9 and 21% through three crystalline films. In 12 joins drawn at random, a search of twice the effort from another seed found a form over 0.01 J/m² lower once, by 0.02 J/m². Another orientation can change both values far more. ", "limits": "A real join is often rough, mixed or contaminated. A small repeat has no widely spaced misfit dislocations, and fixes the crystals' orientation and strain."}, "layers_in_r²SCAN": {"lower Ir": {"crystal": "fcc", "surface_cells": 15, "principal_strains_in_the_plane_percent": [1.7, 0.7], "strain_along_the_normal_percent": -0.6}, "upper RuAl": {"crystal": "CsCl type", "surface_cells": 8, "principal_strains_in_the_plane_percent": [-0.7, -1.7], "strain_along_the_normal_percent": 0.9, "least_angle_between_its_closest_rows_and_those_of_the_crystal_below_deg": 0}, "atoms_added_to_the_lower_and_the_upper_lead's_perfect_face": [0, 0]}, "resistance": {"by_method": {"r²SCAN": {"specific_resistance_fOhm_m2": 1.14, "conductance_per_fOhm_m2": 0.5634, "perfect_crystal's_ballistic_conductance_per_fOhm_m2": {"lower Ir": 1.85, "upper RuAl": 1.36}, "percent_of_channels_reflected": {"lower Ir": 69.6, "upper RuAl": 58.6}, "percent_that_must_reflect_for_want_of_a_channel_at_the_same_wavevector_of_this_cell": {"lower Ir": 27.0, "upper RuAl": 0.0}, "change_in_the_resistance_on_every_other_k_point_percent": 0.0}, "PBEsol": {"specific_resistance_fOhm_m2": 1.05, "conductance_per_fOhm_m2": 0.5945, "perfect_crystal's_ballistic_conductance_per_fOhm_m2": {"lower Ir": 1.88, "upper RuAl": 1.37}, "percent_of_channels_reflected": {"lower Ir": 68.3, "upper RuAl": 56.6}, "percent_that_must_reflect_for_want_of_a_channel_at_the_same_wavevector_of_this_cell": {"lower Ir": 27.0, "upper RuAl": 0.0}, "change_in_the_resistance_on_every_other_k_point_percent": -0.5}, "LAK": {"specific_resistance_fOhm_m2": 1.25, "conductance_per_fOhm_m2": 0.5282, "perfect_crystal's_ballistic_conductance_per_fOhm_m2": {"lower Ir": 1.82, "upper RuAl": 1.35}, "percent_of_channels_reflected": {"lower Ir": 71.0, "upper RuAl": 60.9}, "percent_that_must_reflect_for_want_of_a_channel_at_the_same_wavevector_of_this_cell": {"lower Ir": 26.0, "upper RuAl": 0.0}, "change_in_the_resistance_on_every_other_k_point_percent": 0.0}, "PBEsol+SOC": {"specific_resistance_fOhm_m2": 1.08, "conductance_per_fOhm_m2": 0.5782, "perfect_crystal's_ballistic_conductance_per_fOhm_m2": {"lower Ir": 1.78, "upper RuAl": 1.34}, "percent_of_channels_reflected": {"lower Ir": 67.5, "upper RuAl": 57.0}, "percent_that_must_reflect_for_want_of_a_channel_at_the_same_wavevector_of_this_cell": {"lower Ir": 25.0, "upper RuAl": 0.0}, "change_in_the_resistance_on_every_other_k_point_percent": -1.2}}, "range_across_methods_as_percent_of_their_mean": 17.5, "what_it_adds_to_a_via_of_10_by_10_nm_in_r²SCAN_ohm": 11.4, "specific_resistance_if_the_join_scattered_every_electron_at_random_from_r²SCAN's_leads_fOhm_m2": 0.637}, "adhesion": {"lower Ir | upper RuAl": {"work_of_adhesion_J_m2": {"r²SCAN": 4.76, "PBEsol": 5.01, "RPBE": 3.98}, "work_functions_of_the_parted_faces_in_r²SCAN_eV": {"lower half": 5.53, "upper half": 4.81}}}, "with_copper_for_comparison": {"Cu(111) | Ir(111)": {"specific_resistance_fOhm_m2": {"r²SCAN": 0.486, "PBEsol": 0.488, "LAK": 0.503, "PBEsol+SOC": 0.496}, "work_of_adhesion_J_m2": {"r²SCAN": 3.39, "PBEsol": 3.57, "RPBE": 2.62}}, "Cu(111) | RuAl(110)": {"specific_resistance_fOhm_m2": {"r²SCAN": 1.05, "PBEsol": 1.0, "LDA": 0.997}, "work_of_adhesion_J_m2": {"r²SCAN": 3.15, "PBEsol": 3.33, "RPBE": 2.43}, "notes": ["r²SCAN's resistance is with spin, and with moments of up to 0.3 μB at or near the join. Without spin the same structure has 1.02 fΩ m² (4% less). PBEsol and LDA lost those moments, which may be an artefact of r²SCAN, so the value without spin is the one to compare across methods."]}}, "bonds_and_charges_in_r²SCAN": {"lower Ir | upper RuAl": {"spacing_of_the_two_first_layers_A": 2.22, "their_ranges_of_heights_A": [0.2, 0.12], "pairs_of_the_two_materials": {"Ir-Al": {"shortest_A": 2.59, "within_3.14_A": {"per_nm2": 20.3, "mean_A": 2.71}}, "Ir-Ru": {"shortest_A": 2.57, "within_3.43_A": {"per_nm2": 26.4, "mean_A": 2.77}}}, "atoms_at_the_interface": {"lower Ir": {"Ir": {"atoms": 15, "mean_bader_charge_e": -0.36, "mean_hirshfeld_moment_muB": 0.0}}, "upper RuAl": {"Ru": {"atoms": 8, "mean_bader_charge_e": -1.4, "mean_hirshfeld_moment_muB": 0.01}, "Al": {"atoms": 8, "mean_bader_charge_e": 2.18, "mean_hirshfeld_moment_muB": 0.0}}}}, "the leads' deeper relaxed planes": {"lower Ir": {"Ir": {"atoms": 30, "mean_bader_charge_e": 0.0, "mean_hirshfeld_moment_muB": 0.0}}, "upper RuAl": {"Ru": {"atoms": 16, "mean_bader_charge_e": -2.2, "mean_hirshfeld_moment_muB": -0.01}, "Al": {"atoms": 16, "mean_bader_charge_e": 2.14, "mean_hirshfeld_moment_muB": 0.0}}}, "net_bader_charge_e_per_nm2": {"lower Ir": -5.5, "upper RuAl": 5.5}}, "notes": ["r²SCAN found moments of up to 0.3 μB in the stack and 0.4 μB in the upper half, counting the slab's far faces. The other methods' single points lost them, so those moments may be an artefact of r²SCAN."], "structure": {"about": "The relaxed slab. Its first 30 atoms and its next 32 are perfect crystal, which the lower and the upper lead continue.", "cell_A": [[7.2501, 0.0, 0.0], [2.5023, 13.5636, 0.0], [0.0, 0.0, 33.0]], "atoms_A": [["Ir", 4.106, 4.838, 8.706], ["Ir", 6.69, 5.743, 8.706], ["Ir", 2.023, 6.647, 8.706], ["Ir", 4.607, 7.551, 8.706], ["Ir", 7.19, 8.455, 8.706], ["Ir", 2.524, 9.359, 8.706], ["Ir", 5.107, 10.264, 8.706], ["Ir", 7.691, 11.168, 8.706], ["Ir", 3.024, 12.072, 8.706], ["Ir", 5.608, 12.976, 8.706], ["Ir", 5.689, 0.317, 8.706], ["Ir", 1.022, 1.221, 8.706], ["Ir", 3.606, 2.126, 8.706], ["Ir", 6.19, 3.03, 8.706], ["Ir", 1.523, 3.934, 8.706], ["Ir", 5.133, 6.048, 6.5], ["Ir", 7.717, 6.952, 6.5], ["Ir", 3.05, 7.856, 6.5], ["Ir", 5.634, 8.761, 6.5], ["Ir", 8.217, 9.665, 6.5], ["Ir", 3.551, 10.569, 6.5], ["Ir", 6.134, 11.473, 6.5], ["Ir", 8.718, 12.378, 6.5], ["Ir", 4.051, 13.282, 6.5], ["Ir", 4.132, 0.622, 6.5], ["Ir", 6.716, 1.527, 6.5], ["Ir", 2.049, 2.431, 6.5], ["Ir", 4.633, 3.335, 6.5], ["Ir", 7.216, 4.239, 6.5], ["Ir", 2.55, 5.144, 6.5], ["Ru", 3.348, 7.103, 23.917], ["Ru", 0.91, 3.712, 23.917], ["Ru", 5.722, 0.321, 23.917], ["Ru", 5.786, 10.494, 23.917], ["Ru", 8.192, 8.798, 23.917], ["Ru", 5.754, 5.407, 23.917], ["Ru", 3.316, 2.016, 23.917], ["Ru", 3.38, 12.189, 23.917], ["Al", 8.176, 6.255, 23.917], ["Al", 5.738, 2.864, 23.917], ["Al", 5.802, 13.037, 23.917], ["Al", 3.364, 9.646, 23.917], ["Al", 5.77, 7.95, 23.917], ["Al", 3.332, 4.56, 23.917], ["Al", 0.894, 1.169, 23.917], ["Al", 8.208, 11.341, 23.917], ["Ru", 2.129, 5.407, 26.044], ["Ru", 6.941, 2.016, 26.044], ["Ru", 7.005, 12.189, 26.044], ["Ru", 4.567, 8.798, 26.044], ["Ru", 6.973, 7.103, 26.044], ["Ru", 4.535, 3.712, 26.044], ["Ru", 2.097, 0.321, 26.044], ["Ru", 2.161, 10.494, 26.044], ["Al", 6.957, 4.56, 26.044], ["Al", 4.519, 1.169, 26.044], ["Al", 4.583, 11.341, 26.044], ["Al", 2.145, 7.95, 26.044], ["Al", 4.551, 6.255, 26.044], ["Al", 2.113, 2.864, 26.044], ["Al", 9.427, 13.037, 26.044], ["Al", 6.989, 9.646, 26.044], ["Ir", 1.005, 1.258, 15.297], ["Ir", 3.573, 2.138, 15.39], ["Ir", 6.127, 3.093, 15.325], ["Ir", 1.474, 3.971, 15.303], ["Ir", 4.023, 4.904, 15.338], ["Ir", 6.66, 5.771, 15.231], ["Ir", 1.966, 6.683, 15.288], ["Ir", 4.651, 7.557, 15.258], ["Ir", 7.209, 8.466, 15.228], ["Ir", 2.629, 9.335, 15.339], ["Ir", 5.174, 10.248, 15.294], ["Ir", 7.793, 11.131, 15.332], ["Ir", 3.098, 12.074, 15.399], ["Ir", 5.675, 12.952, 15.298], ["Ir", 5.712, 0.327, 15.43], ["Ir", 2.031, 2.409, 13.129], ["Ir", 4.605, 3.316, 13.109], ["Ir", 7.189, 4.206, 13.103], ["Ir", 2.529, 5.129, 13.08], ["Ir", 5.116, 6.008, 13.091], ["Ir", 7.718, 6.936, 13.054], ["Ir", 3.065, 7.829, 13.101], ["Ir", 5.654, 8.752, 13.07], ["Ir", 8.254, 9.654, 13.092], ["Ir", 3.573, 10.56, 13.108], ["Ir", 6.161, 11.466, 13.096], ["Ir", 8.736, 12.358, 13.129], ["Ir", 4.057, 13.271, 13.113], ["Ir", 4.134, 0.598, 13.135], ["Ir", 6.699, 1.508, 13.116], ["Ir", 3.063, 3.625, 10.896], ["Ir", 5.655, 4.518, 10.881], ["Ir", 8.233, 5.433, 10.883], ["Ir", 3.577, 6.33, 10.881], ["Ir", 6.155, 7.245, 10.881], ["Ir", 1.506, 8.145, 10.883], ["Ir", 4.086, 9.056, 10.891], ["Ir", 6.675, 9.959, 10.886], ["Ir", 2.014, 10.868, 10.896], ["Ir", 4.584, 11.77, 10.897], ["Ir", 7.177, 12.675, 10.899], ["Ir", 7.24, 0.013, 10.904], ["Ir", 2.582, 0.916, 10.899], ["Ir", 5.149, 1.818, 10.904], ["Ir", 7.741, 2.715, 10.891], ["Ru", 6.953, 12.236, 17.512], ["Ru", 4.439, 8.861, 17.5], ["Ru", 2.252, 5.336, 17.504], ["Ru", 6.974, 1.966, 17.51], ["Ru", 2.089, 0.32, 17.488], ["Ru", 2.052, 10.56, 17.525], ["Ru", 6.999, 7.089, 17.479], ["Ru", 4.619, 3.641, 17.518], ["Al", 4.516, 11.366, 17.56], ["Al", 2.114, 7.947, 17.588], ["Al", 7.035, 4.528, 17.52], ["Al", 4.529, 1.156, 17.598], ["Al", 9.397, 13.044, 17.601], ["Al", 6.902, 9.657, 17.539], ["Al", 4.6, 6.254, 17.565], ["Al", 2.159, 2.829, 17.55], ["Ru", 5.764, 10.504, 19.637], ["Ru", 3.356, 7.1, 19.652], ["Ru", 0.93, 3.703, 19.633], ["Ru", 5.716, 0.322, 19.68], ["Ru", 3.366, 12.198, 19.665], ["Ru", 8.178, 8.812, 19.644], ["Ru", 5.777, 5.399, 19.632], ["Ru", 3.32, 2.008, 19.662], ["Al", 3.336, 9.655, 19.7], ["Al", 8.196, 6.253, 19.653], ["Al", 5.76, 2.858, 19.716], ["Al", 5.786, 13.041, 19.722], ["Al", 8.179, 11.353, 19.723], ["Al", 5.765, 7.954, 19.638], ["Al", 3.364, 4.55, 19.701], ["Al", 0.899, 1.166, 19.719], ["Ru", 4.565, 8.789, 21.795], ["Ru", 2.132, 5.411, 21.796], ["Ru", 6.945, 2.017, 21.813], ["Ru", 6.996, 12.185, 21.817], ["Ru", 2.152, 10.489, 21.811], ["Ru", 6.972, 7.102, 21.785], ["Ru", 4.542, 3.713, 21.807], ["Ru", 2.093, 0.319, 21.817], ["Al", 2.138, 7.95, 21.789], ["Al", 6.968, 4.558, 21.785], ["Al", 4.517, 1.169, 21.803], ["Al", 4.573, 11.336, 21.795], ["Al", 6.975, 9.645, 21.788], ["Al", 4.56, 6.249, 21.788], ["Al", 2.118, 2.866, 21.794], ["Al", 9.422, 13.035, 21.803]]}, "run_times": ["r²SCAN relaxation of a bulk crystal, in our DFT code (1 atoms): 6 s on 8 vCPUs (AMD EPYC).", "r²SCAN relaxation of a bulk crystal, in our DFT code (2 atoms): 9 s on 16 vCPUs (AMD EPYC).", "r²SCAN relaxation of the bulk crystals on their common plane lattice, in our DFT code (1 atoms): 111 s on 16 vCPUs (Intel Xeon).", "search for the stack's forms with the learned potentials PET-MAD-XS and PET-MAD, 2 runs (155 atoms): 507 to 535 s each on 16 vCPUs (AMD EPYC).", "r²SCAN relaxation of the stack, in our DFT code, 3 runs (154 to 155 atoms): 332 to 1,413 s each on 32 vCPUs (AMD EPYC, Intel Xeon).", "r²SCAN single point of a strained bulk crystal, in our DFT code (1 atoms): 66 s on 16 vCPUs (AMD EPYC).", "r²SCAN single point, in our DFT code (155 atoms): 7,149 s on 32 vCPUs (AMD EPYC 9755).", "r²SCAN relaxation of one of the parted halves, in our DFT code, 2 runs (75 to 80 atoms): 149 to 172 s each on 16 vCPUs (AMD EPYC).", "r²SCAN single point, in our DFT code, 2 runs (75 to 80 atoms): 3,697 to 5,553 s each on 16 vCPUs (AMD EPYC 9755, Intel Xeon 6975P-C).", "PBEsol relaxation of a bulk crystal, in our DFT code (1 atoms): 5 s on 8 vCPUs (AMD EPYC).", "PBEsol relaxation of a bulk crystal, in our DFT code (2 atoms): 8 s on 16 vCPUs (AMD EPYC).", "PBEsol single point, in our DFT code (75 atoms): 884 s on 16 vCPUs (Intel Xeon 6975P-C).", "RPBE relaxation of a bulk crystal, in our DFT code (1 atoms): 5 s on 8 vCPUs (AMD EPYC).", "RPBE relaxation of a bulk crystal, in our DFT code (2 atoms): 13 s on 16 vCPUs (AMD EPYC).", "RPBE single point, in our DFT code (75 atoms): 1,014 s on 16 vCPUs (Intel Xeon).", "PBEsol single point, in our DFT code, 2 runs (80 to 155 atoms): 16 to 36 s each on one H100.", "RPBE single point, in our DFT code, 2 runs (80 to 155 atoms): 17 to 34 s each on one H100.", "r²SCAN transmission in our DFT code (310 atoms): 243 s on one H100.", "PBEsol transmission in our DFT code (310 atoms): 146 s on one H100.", "LAK transmission in our DFT code (310 atoms): 249 s on one H100.", "PBEsol+SOC transmission in our DFT code (310 atoms): 1,167 s on one H100."]}